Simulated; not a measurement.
{"formula": "HfO2", "space_group": "Fm-3m", "property": "surface energy and band edges", "of": {"face": "(2 1 1)", "termination": "O (out of HfO2), with HfO (out of HfO2) at 1.03 Å and HfO2 at 2.07 Å beneath it as cut"}, "method": {"name": "r²SCAN on a slab, with HSE06 for the band edges that are marked so", "program": "dft", "known_error": "In our tests on ten faces, ionisation energies were on average 0.4 eV off in HSE06 and 0.8 in r²SCAN, and up to 1.1 and 1.7 too low (MgO), and seven faces' affinities 0.3 and 0.4 eV off on average, and up to 0.9 and 1.2; the surface energy is untested."}, "notes": ["The band edges are the crystal's own, and leave out the face's states in the gap.", "The cut isn't flat, but goes round some atoms.", "The cut breaks 25.5 Hf–O (2.19 Å) bonds per nm², for the two new faces together.", "The slab is bare and stoichiometric. A learned potential (PET-OMat) chose its cut and starting positions, from which r²SCAN relaxed it, with its middle held. A reconstruction may have been missed.", "The values leave out spin–orbit coupling.", "The remaining notes are on the crystal's structure and ground state.", "The gap in r²SCAN is typically 20 to 30% too narrow, by our tests."], "caution": "Some of these results are doubtful; see the notes after them.", "structure": {"cell": {"a": 5.058}, "sites": [["Hf", "4a", 0, 0, 0], ["O", "8c", 0.25, 0.25, 0.25]], "relaxed_in": "r²SCAN", "starting_structure": "a calculated one from the Materials Project", "slab": {"atoms": 45, "thickness_A": 15.5, "surface_cell": {"a": 3.58, "b": 8.76, "gamma": 90.0}}}, "values": {"surface_energy_J_per_m2": null, "ionisation_energy_eV": 7.6, "electron_affinity_eV": 3.3, "ionisation_energy_hse06_eV": 8.35, "electron_affinity_hse06_eV": 2.94, "gap_at_face_eV": 3.82, "filled_surface_states_above_valence_top_eV": 0.48, "tensile_surface_stress_averaged_over_directions_N_per_m": 4.7, "outer_atoms_move_out_from_slab_middle_A": {"O": -0.07}}, "measured": ["Measured on HfO2 (phase not stated): electron affinity 2.7 eV.", "Measured on HfO2 (phase not stated): electron affinity 2.5 eV."], "ground_state": {"method": "r²SCAN", "program": "dft", "energy_above_hull_meV_per_atom": 81, "magnetic_order": "none"}, "notes_on_the_results": {"notes": ["Relaxed in a learned potential, the crystal would itself distort in this face's cell. That may have lowered the surface energy by up to 0.14 J/m², so it isn't given as a value. The slab's free planes may have distorted too, so its other values are less sure.", "The remaining notes are on the crystal's structure and ground state.", "The crystal lies 81 meV per atom above another structure of this formula, a measured one (COD 1528988) in space group P2_1/c."]}, "run_times": {"this_property": ["The learned potential PET-OMat, first guess at the structure, which DFT may not use (3 atoms): 10 s on 4 vCPUs (AMD EPYC).", "The learned potential PET-OMat, screening and relaxations of candidate slabs, 3 runs (at most 128 atoms): from 43 s (1 face) to 2.2 min (7 faces) on 16 vCPUs (AMD EPYC), summing to 4.5 min.", "r²SCAN relaxation in a fixed cell, 2 runs (25 k-points, cell with vacuum): 11 s (21 atoms, 2 steps) and 12 s (15 atoms, 4 steps) on 4 vCPUs (AMD EPYC).", "r²SCAN relaxation in a fixed cell, 4 runs (cell with vacuum): from 15 s (30 atoms, 15 k-points, 5 steps) to 30 s (45 atoms, 10 k-points, 7 steps) on 16 vCPUs (AMD EPYC), summing to 87 s.", "r²SCAN single point, 10 runs: from 5 s (3 atoms, 324 k-points) to 35 s (30 atoms, 18 k-points, cell with vacuum) on 4 vCPUs (AMD EPYC), summing to 2.5 min.", "r²SCAN single point, 2 runs (45 atoms, 18 k-points, cell with vacuum): 25 to 28 s each on 16 vCPUs (AMD EPYC).", "r²SCAN single point with band energies, 2 runs: 5 s (3 atoms, 6×6×6 k-mesh, bands at 1 k-point) and 22 s (21 atoms, 36 k-points, bands at 19 k-points, cell with vacuum) on 4 vCPUs (AMD EPYC).", "r²SCAN single point with band energies, 2 runs (45 atoms, 18 k-points, cell with vacuum): 41 s (bands at 31 k-points) and 44 s (bands at 28 k-points) on 16 vCPUs (AMD EPYC).", "HSE06 single point with band energies (3 atoms, 6×6×6 k-mesh, bands at 1 k-point): 8 s on 16 vCPUs (AMD EPYC).", "HSE06 single point, 3 runs (cell with vacuum): from 26 s (15 atoms, 16 k-points) to 7.3 min (30 atoms, 8 k-points) on 16 vCPUs (AMD EPYC), summing to 12 min.", "Together these used 5.7 vCPU-hours.", "These runs were for 3 cuts of its faces together."]}}